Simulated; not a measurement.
{"fragment": "AlCl", "formula": "AlCl", "face": "D0₂₃-ZrAl₃(110)", "about": "Part of a network of reactions for the thermal atomic layer deposition of ZrAl3 on itself. The slab was cut from the crystal at rev-vdW-DF2's lattice (a = 4.007, c = 17.296 Å), and is 8.6 Å thick, with its lowest 57% of atoms held and Al outermost. In rev-vdW-DF2 it had the lowest surface energy of 26 endings of 5 low-index faces that aren't polar, each in its smallest cell, at chemical potentials midway between those of the film's equilibria with its two neighbouring solids. In rev-vdW-DF2's tests of this slab with Cl, CO and an adatom, a finer k-mesh than the energies' moved an energy of adsorption by up to 0.03 eV (1.9%), a wider cell (where the site was the same) by 0.01 eV (0.7%), and more held layers by 0.05 eV (3.6%), where the percentages are of those energies' mean size. The film is taken to be this form of the crystal, though it may grow in another, or be amorphous.", "method": "Plane-wave PAW DFT. rev-vdW-DF2 made the structures and vibrations, from starts that learned potentials proposed, and r²SCAN+rVV10, optB88-vdW and RPBE are single points on those structures. optB88-vdW is close kin to rev-vdW-DF2, so their agreement shows little, and RPBE has no dispersion, so it binds large fragments too weakly. A star marks what is adsorbed. Each fragment is alone in its cell on a clean face, where a film that grows is crowded and rough. Energies are electronic, with no zero-point energy unless they say so. The slab is Al66Zr18, with its lowest 48 atoms held, in a cell of 1.47 nm² by 25 Å, with a dipole correction. Its k-mesh is 2×2 shifted for structures and 3×3 shifted for energies, which are extrapolated from a Gaussian smearing of 0.2 eV. Each energy had a search for lower electronic states. rev-vdW-DF2's also tested for a magnet, and the other methods have spin only where it found one. Free molecules and solids were relaxed in rev-vdW-DF2 too, in cells and meshes of their own, and each method has one cutoff for them and the slab. Atoms count as bonded within 1.22 times the sum of their covalent radii plus 0.1 Å, and hollows of different stacking aren't told apart. Wavenumbers are with the slab held still, so by the reduced mass the stretch of a bond to one of its atoms is too low, by up to about half where that atom is much the lighter.", "search": "The learned potential PET-MAD relaxed 40 starts, which were made by docking it at random sites. It then tried 16 changes to the lowest. Another learned potential relaxed 48 more starts. DFT relaxed 5 of the proposed structures.", "known_errors": ["Against 9 binding energies of H, O and small molecules on Ru, Rh and Ir, derived from measurements, the mean absolute error was 0.33 eV (29% of the mean size) in rev-vdW-DF2, 0.49 (43%) in r²SCAN+rVV10, 0.33 (29%) in optB88-vdW and 0.29 (25%) in RPBE. In rev-vdW-DF2, all of them were too strong. RPBE's error is mostly that of NH₃ and two alkanes, which it binds too weakly or not at all. In rev-vdW-DF2, 7 differences between them of over 0.2 eV (0.61 on average) were 25% off, and 100% had the right sign. So rev-vdW-DF2 missed our pass mark (0.2 eV and 25%, with differences under 50% off and 85% right in sign). Trends between faces are barely tested. No measured case had a halogen, a precursor or a large ligand, or was on Mo or a compound.", "In all 26 whole reactions that were checked against tabulated enthalpies (of metal halides, carbonyls and RuO₄), all four methods put the way from the gaseous precursor to the film too far uphill, by a mean 1.6 to 1.9 eV a molecule (47% to 57% of the mean size). Their spread doesn't show this error, and how it's shared among the steps is unknown.", "A random 75 early fragments were searched again, about three times as hard and from another seed. In rev-vdW-DF2 that found a state over 0.1 eV lower (3% of a mean formation energy) in 6 of them, by at most 0.8 eV. The larger ones among them had had about 50 to 65 starts on PET-MAD, where later ones have 112."], "first_starts_that_became_something_else_on_PET-MAD": {"Al* + Cl*": 2}, "adsorption_energy_eV": {"reaction": "AlCl(g) → AlCl*", "rev-vdW-DF2": -1.86, "r²SCAN+rVV10": -2.34, "optB88-vdW": -1.77, "RPBE": -1.62, "range": "0.72 eV, 38% of their mean size (0.57 eV without RPBE)", "signs": "agree"}, "formation_energy_eV": {"reaction": "Al(solid) + HCl(g) → AlCl* + 0.5 H2(g)", "rev-vdW-DF2": -1.47, "r²SCAN+rVV10": -1.57, "optB88-vdW": -1.57, "RPBE": -1.28, "range": "0.29 eV, 20% of their mean size (0.10 eV without RPBE)", "signs": "agree"}, "desorption": {"about": "Whole, by detailed balance with an ideal gas, assuming that every collision sticks with no barrier, on 15 sites a nm². It may react sooner. The adsorbate's atoms vibrate harmonically on a rigid slab, with imaginary modes and those under 50 cm⁻¹ raised to that, which understates the entropy of what is loosely bound.", "°C": [200, 300, 400], "rev-vdW-DF2_zero_point_change_on_adsorbing_eV": 0.04, "free_energy_of_adsorption_at_10_Pa_eV": {"rev-vdW-DF2": [-0.71, -0.48, -0.25], "r²SCAN+rVV10": [-1.18, -0.95, -0.73], "optB88-vdW": [-0.61, -0.38, -0.16], "RPBE": [-0.47, -0.24, -0.01]}, "log10_rate_constant_per_s": {"rev-vdW-DF2": [-3.5, -0.2, 2.0], "r²SCAN+rVV10": [-8.6, -4.4, -1.5], "optB88-vdW": [-2.5, 0.6, 2.8], "RPBE": [-0.9, 1.9, 3.9], "range": [7.7, 6.3, 5.4], "range_without_RPBE": [6.1, 5.0, 4.3]}}, "in_rev-vdW-DF2": {"bonded": "Al to 5 Al", "bonds_to_the_slab_Å": {"Al1–Al(s)": [2.55, 2.66, 2.67, 3.04, 3.05]}, "own_bonds_Å": {"Al1–Cl2": 2.14}, "bader_charge_e": -0.19, "bader_charges_e": {"Al1": 0.63, "Cl2": -0.83}, "work_function_eV": {"clean": 4.21, "with_it": 4.55}, "largest_move_of_a_slab_atom_Å": 0.49, "wavenumbers_cm-1": "42 46 105 154 186 496", "poses_and_their_eV_above_it_on_the_structures_mesh": [["Al to 4 Al and 1 Zr", -0.01], ["Al to 5 Al", 0.0]], "structure_Å": "Al1 0.00 0.00 0.95; Cl2 -0.59 0.58 2.93; Al(s) -0.20 0.18 -1.58; Al(s) 0.45 -2.47 0.06; Al(s) 2.47 -0.42 0.07; Al(s) -0.73 2.69 -0.26; Al(s) -2.72 0.67 -0.26"}, "doubts": ["Some of these results are doubtful; see the notes after them."], "notes_on_the_results": {"doubts": ["In DFT 1 of its 5 starts didn't stay whole, and the lowest of those became Al* + Cl*, so this minimum may be a high and short-lived one, whose energy is no guide to how strongly the face binds it."]}, "run_times": ["a search for a fragment's poses with the learned potential PET-MAD (86 atoms): 128 s on 16 vCPUs (AMD EPYC).", "relaxations with a learned potential, and not DFT (86 atoms): 7 s on one shared H100.", "rev-vdW-DF2 relaxation of a slab, 6 runs (84 to 86 atoms): 34 to 120 s each on 16 vCPUs (AMD EPYC, Intel Xeon).", "rev-vdW-DF2 single point on a slab, with a search for lower electronic states, 4 runs (84 to 86 atoms): 63 to 309 s each on 16 vCPUs (AMD EPYC, Intel Xeon).", "r²SCAN+rVV10 single point on a slab, with a search for lower electronic states, 2 runs (84 to 86 atoms): 99 to 164 s each on 16 vCPUs (AMD EPYC, Intel Xeon).", "optB88-vdW single point on a slab, with a search for lower electronic states, 2 runs (84 to 86 atoms): 37 to 56 s each on 16 vCPUs (AMD EPYC).", "RPBE single point on a slab, with a search for lower electronic states, 2 runs (84 to 86 atoms): 31 to 43 s each on 16 vCPUs (AMD EPYC).", "rev-vdW-DF2 force constants of an adsorbate by finite differences in the DFT code (86 atoms): 130 s on 16 vCPUs (AMD EPYC)."]}